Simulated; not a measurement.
{"formula": "SrYGa3O7", "space_group": "Cmm2", "property": "spin–orbit splittings at the band edges", "method": {"name": "r²SCAN with spin–orbit coupling", "program": "dft", "known_error": "In our tests on 11 semiconductors with no atom heavier than tellurium, r²SCAN's split-off energies were typically 5% under the measured ones (in Carrier and Wei, arXiv:cond-mat/0403409), while its gaps are usually too narrow, and its spin splittings have had only one test against measurement (Sakano et al., arXiv:1205.3005)."}, "notes": ["The bands, and so the gap, were made self-consistent with spin–orbit coupling, with no atom moved.", "The remaining notes are on the crystal's structure and ground state.", "The gap in r²SCAN is typically 20 to 30% too narrow, by our tests."], "values": {"r²SCAN_gap_without_the_coupling_eV": 3.92, "r²SCAN_gap_with_the_coupling_eV": 3.91, "valence_top_at": "Γ", "conduction_bottom_at": "Γ", "valence_spin_splitting_meV": 0, "valence_spin_splitting_coefficient_α_eV_Å": "under 0.05", "conduction_spin_splitting_meV": 0, "conduction_spin_splitting_coefficient_α_eV_Å": "under 0.05"}, "structure": {"cell": {"a": 11.073, "b": 11.364, "c": 5.239}, "sites": [["Sr", "4e", 0, 0.1617, 0], ["Y", "4d", 0.341, 0, 0.0263], ["Ga", "4c", 0.25, 0.25, 0.4991], ["Ga", "4d", 0.1512, 0, 0.4743], ["Ga", "4e", 0, 0.3602, 0.5438], ["O", "2a", 0, 0, 0.3374], ["O", "2b", 0, 0.5, 0.7273], ["O", "4d", 0.1614, 0, 0.8153], ["O", "4e", 0, 0.3762, 0.2001], ["O", "8f", 0.1265, 0.2899, 0.7108], ["O", "8f", 0.2239, 0.1216, 0.2901]], "relaxed_in": "r²SCAN", "starting_structure": "a calculated one from the Materials Project"}, "ground_state": {"method": "r²SCAN", "program": "dft", "energy_above_hull_meV_per_atom": 30, "magnetic_order": "none"}, "notes_on_the_results": {"notes": ["Without the coupling, neither edge is a threefold level that lies clear of the other bands, so no split-off energy is given.", "Spins at the valence edge: the band's two branches lie within 1 meV of each other. Near Γ they have no splitting that is linear in k, or one with a coefficient under 0.05 eV Å. The fit gives about 0.016, which is too small to be resolved here.", "Spins at the conduction edge: the band's two branches lie within 1 meV of each other. Near Γ they have no splitting that is linear in k, or one with a coefficient under 0.05 eV Å."]}, "run_times": {"this_property": ["r²SCAN+SOC single point with band energies (24 atoms, 24 k-points, with a search for the band edges over many further k-points): 1.8 min on 16 vCPUs (AMD EPYC)."]}}